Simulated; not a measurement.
{"formula": "MgRuSi", "space_group": "P4/nmm", "property": "band gap", "method": {"name": "HSE06, without phonons or spin–orbit coupling", "program": "dft", "known_error": "In our tests HSE06 closed several narrow gaps, of up to 0.3 eV, and an optical one of 0.75 eV. A zero can also be false where the real crystal has a lower symmetry."}, "caution": "The crystal's structure or ground state is in some doubt; see the notes after the results.", "values": {"band_gap_eV": 0.0}, "structure": {"origin_choice": 2, "cell": {"a": 4.122, "c": 5.882}, "sites": [["Mg", "2c", 0.25, 0.25, 0.3244], ["Ru", "2a", 0.75, 0.25, 0], ["Si", "2c", 0.25, 0.25, 0.7958]], "relaxed_in": "r²SCAN", "starting_structure": "a calculated one, made by putting other elements into a structure from the Materials Project or the Crystallography Open Database and relaxing it with the learned potential PET-OMat"}, "ground_state": {"method": "r²SCAN", "program": "dft", "energy_above_hull_meV_per_atom": 11, "band_gap_eV": 0.0, "magnetic_order": "none"}, "notes_on_the_results": {"notes": ["The remaining notes are on the crystal's structure and ground state.", "The crystal lies 11 meV per atom above another structure of this formula, one from OQMD in space group Pnma."]}, "run_times": {"this_property": ["HSE06 single point with band energies (6 atoms, 245 k-points, bands at 6 k-points): 78 s on 16 vCPUs (AMD EPYC)."]}}